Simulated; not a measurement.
{"formula": "SrPa9O20", "space_group": "P-1", "property": "magnetic ground state among collinear orders", "method": {"name": "r²SCAN", "program": "dft", "known_error": "On compounds of Ce, Yb and the actinides in our tests, it told rightly whether a magnet has a net moment or is an antiferromagnet in 29 of 41, and gave moments to 30 of 43 that have no magnetic order. Its competing phases and elements may have used any of our builds. Put on one zero, their energies agreed within 0.13 meV per atom in nine of ten, but about one magnetic run in fifty ended in another state."}, "notes": ["The moments are spins alone, and a site's is that within a sphere whose radius is about 0.4 of its atom's shortest bond.", "A label such as Pa1 counts that element's sites, in the structure's order.", "The values with spin–orbit coupling rest on a further run, with no atom moved and the spins started along c. All the others leave it out.", "The polarisation is averaged over about 0.1 eV.", "Few compounds of Pa have been made, so a missing competing phase is likelier than usual.", "A partly filled 5f shell has several states in r²SCAN, and a calculation can end in one that is up to 0.1 eV per atom above the lowest, with another gap and another ranking of the magnetic orders.", "The moments on protactinium are the spins alone, without the orbital moment, which opposes the spin and is usually as large or larger. The real moments on protactinium, and their order, may be quite different, or they may vanish.", "r²SCAN can give a metal moments that are too large, or that the real one lacks, and can choose the wrong order."], "caution": "Some of these results are doubtful; see the notes after them.", "structure": {"cell": {"a": 6.72, "b": 7.741, "c": 8.676, "alpha": 103.14, "beta": 97.38, "gamma": 106.63}, "sites": [["Sr", "1a", 0, 0, 0], ["Pa", "1c", 0, 0.5, 0], ["Pa", "2i", 0.2006, 0.3991, 0.3984], ["Pa", "2i", 0.2001, 0.9014, 0.4001], ["Pa", "2i", 0.3978, 0.2992, 0.8019], ["Pa", "2i", 0.3989, 0.8012, 0.8006], ["O", "2i", 0.0495, 0.2395, 0.8393], ["O", "2i", 0.0527, 0.7035, 0.8371], ["O", "2i", 0.1456, 0.1714, 0.5483], ["O", "2i", 0.1485, 0.6745, 0.5405], ["O", "2i", 0.2635, 0.6291, 0.2493], ["O", "2i", 0.2683, 0.1316, 0.2648], ["O", "2i", 0.3549, 0.5738, 0.9518], ["O", "2i", 0.3682, 0.0808, 0.9425], ["O", "2i", 0.4402, 0.5189, 0.6487], ["O", "2i", 0.4431, 0.0251, 0.644]], "relaxed_in": "r²SCAN", "starting_structure": "a guess, made by putting other elements into another crystal's structure, and relaxing or resizing it with learned potentials"}, "values": {"magnetic_order": "ferromagnetic", "kind_of_order_is_decided_in_this_method": true, "net_moment_μB_per_formula_unit": 7.0, "magnetisation_T": 0.2, "site_moments_μB": {"Pa1": 0.64, "Pa2": 0.67, "Pa3": 0.53, "Pa4": 0.52, "Pa5": 0.66}, "spin_polarisation_at_fermi_level_percent": 100, "whole_band_gap_of_the_insulating_spin_eV": 4.43, "with_spin_orbit": {"sizes_of_spin_moments_μB": {"Pa": {"from": 0.4, "to": 0.53}}, "net_spin_moment_μB_per_formula_unit": 5.75}, "without_it_on_the_same_k_points": {"sizes_of_spin_moments_μB": {"Pa": {"from": 0.52, "to": 0.67}}, "net_spin_moment_μB_per_formula_unit": 7.0}, "list_of_orders": [{"order": "parallel spins", "energy_meV_per_magnetic_atom": 0}, {"order": "spins opposed in none of the Pa5–Pa5 pairs at 3.85 Å, none of the Pa4–Pa4 pairs at 3.85 Å, all of the Pa1–Pa4 pairs at 3.85 Å, none of the Pa2–Pa3 pairs at 3.86 Å and none of the Pa4–Pa5 pairs at 3.86 Å", "energy_meV_per_magnetic_atom": 7.5}, {"order": "spins opposed in all of the Pa5–Pa5 pairs at 3.85 Å, none of the Pa4–Pa4 pairs at 3.85 Å, none of the Pa1–Pa4 pairs at 3.85 Å, half of the Pa2–Pa3 pairs at 3.86 Å and half of the Pa4–Pa5 pairs at 3.86 Å", "energy_meV_per_magnetic_atom": 8.0}]}, "ground_state": {"method": "r²SCAN", "program": "dft", "energy_above_hull_meV_per_atom": 0}, "notes_on_the_results": {"notes": ["By their coarse meshes of k-points, the list's energies can be several meV off.", "This is the lowest state found from 46 collinear starts. The list's distances and energies, per Pa, are from rougher runs with fewer k-points, on the structure relaxed from parallel spins. With the two compared states relaxed and with the full k-points, the best other state (spins opposed in none of the Pa5–Pa5 pairs at 3.85 Å, all of Pa4–Pa4 at 3.85 Å, all of Pa1–Pa4 at 3.85 Å, all of Pa2–Pa3 at 3.86 Å and none of Pa4–Pa5 at 3.86 Å) lies 6.4 meV per Pa higher. The list leaves out further states, from +8.1 up.", "It is a half-metal, with its gap in the minority spin. r²SCAN puts the filled 5f levels of protactinium too high and the empty ones too low, which can close a gap, and then makes its magnetic order and spin polarisation unreliable. Such salts are usually insulators, so the real crystal may well have a gap.", "Spin–orbit coupling takes the ground state's density of states at the Fermi level from 0.22 to 0.51 per eV per atom. So large a change may come from a sharp peak, and is then unreliable."]}}